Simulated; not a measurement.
{"formula": "SrCa(CO3)2", "space_group": "Pmc2_1", "property": "point defect", "of": {"defect": "Sr vacancy"}, "method": {"name": "HSE06 supercell at one k-point, with the atoms held where r²SCAN left them after a search in PBEsol, and corrected for its size", "program": "VASP 6.6.1, with our DFT code for the band gap and the permittivities, and pydefect 0.10.1 for the correction", "known_error": "This sort of defect wasn't checked systematically, but donors' levels deeper than 0.1 eV were 0.3 eV from measured ones on average, and anion vacancies' 0.5 eV; it binds localised holes less deeply than our study in r²SCAN, by up to 2 eV in the widest gaps."}, "notes": ["Charges from +2 to −2 were calculated, in a supercell of 80 atoms whose images lie 10.5 Å apart. There, at one mean-value k-point, away from Γ, VASP relaxed 43 defect structures with PBEsol, and then, with r²SCAN, the best at each charge that the defect held. A relaxation stops, often at its first step in the second functional, once it is predicted to gain under 4 meV more in the first or 8 meV in the second, and that gain is counted. One that runs out of steps may have up to 50 meV left. The size correction (after Kumagai and Oba) uses a static permittivity of 6.3 to 9.4 by axis.", "Only the nearest neighbours are listed, so longer bonds may be left out.", "The remaining notes are on the crystal's structure and ground state.", "The gap in r²SCAN is typically 20 to 30% too narrow, by our tests."], "caution": "Some of these results are doubtful; see the notes after them.", "structure": {"cell": {"a": 5.246, "b": 6.393, "c": 7.343}, "sites": [["Sr", "2a", 0, 0.1115, 0], ["Ca", "2b", 0.5, 0.4823, 0.2947], ["C", "2a", 0, 0.4139, 0.5835], ["C", "2b", 0.5, 0.0383, 0.3222], ["O", "2a", 0, 0.2436, 0.6702], ["O", "2b", 0.5, 0.1504, 0.881], ["O", "4c", 0.211, 0.4923, 0.041], ["O", "4c", 0.2884, 0.1372, 0.2967]], "relaxed_in": "r²SCAN", "starting_structure": "a calculated one from the Materials Project"}, "values": {"host_band_gap_eV": 6.79, "stable_charges": [0, -2], "further_charges_may_be_stable": true, "transition_levels": [{"charges": "0/-2", "above_valence_band_eV": 1.35, "below_conduction_band_eV": 5.44}]}, "ground_state": {"method": "r²SCAN", "program": "our DFT code", "energy_above_hull_meV_per_atom": 3, "magnetic_order": "none"}, "notes_on_the_results": {"notes": ["VASP then ran HSE06 on three of the defect's structures and on the perfect cell, with the atoms held. Those are the states that were stable in r²SCAN or might become so, and the hybrid hasn't tested any other charge. The valence-band top is the perfect cell's highest level, moved by r²SCAN's step from its k-point to the true top, and the gap of 6.8 eV is HSE06's by our DFT code.", "As the Fermi level rises through the gap, the defect's charge goes from 0 to −2. (0/−2) lies 1.35 eV above the valence-band top and 5.44 eV below the conduction-band bottom. It takes more than one electron at once, but there the charge −1 lies 0.02 eV higher, so near that a negative U isn't shown. No positive state was found to be stable in the gap.", "Counting from the valence-band top, the study from r²SCAN's energies, in the same gap, has (0/−1) unsettled at 0.15 eV; (−1/−2) at 2.46 eV. That study's energy at a charge of −1 isn't plain r²SCAN's, whose self-interaction tends to spread a carrier. The trapped hole's energy is taken from its orbital, as calculated in the same structure without that carrier.", "At a charge of −2, its 10 nearest O (at first 2.56 to 2.78 Å away) move by 0.1 to 0.7 Å outwards, and its 3 nearest C (at first 3.09 Å away) move about 0.1 Å outwards. At a charge of 0, one O atom nearby moves 1.3 Å, and then has 1 C at 1.42 Å and 1 O at 1.49 Å, while one other O atom moves 1.0 Å towards the site.", "At a charge of 0, HSE06 leaves a force of 1.1 eV/Å, net of any in the perfect cell, on an atom, so that state might gain up to some tenths of an eV by relaxing. With self-interaction taken out, the study in r²SCAN traps a hole 2.46 eV from the valence-band top, at a charge of −1. Methods can differ by half an eV or more on such a carrier, even on one structure.", "At a charge of +2 and 0 at least one starting structure didn't settle, or rearranged the whole cell, and is left out. At a charge of 0 or above, the vacancy's holes can bond the anions around it in many ways. So further starting structures brought those anions together, or moved one towards the empty site. The most promising new structures, if any, were also relaxed in r²SCAN, and count where it finds them clearly lower. A still lower one isn't ruled out.", "The study in r²SCAN has these doubts, which the hybrid hasn't tested. With the Fermi level at the conduction-band bottom, Ca on Sr's site and a distant vacancy of Ca together cost 2.5 eV less, so there this vacancy may turn into such a pair.", "HSE06 often makes so wide a gap too narrow, by a few tenths of an eV or, in the widest, by over 2 eV, so levels may lie further from one edge or both than is given, and one just inside the true gap may be missed."]}, "run_times": {"this_property": ["Our DFT code, r²SCAN single point (20 atoms, 54 k-points): 20 s on 4 vCPUs (AMD EPYC).", "Our DFT code, HSE06 single point with band energies (20 atoms, 24 k-points, bands at 2 k-points): 55 s on 16 vCPUs (AMD EPYC).", "Our DFT code, r²SCAN single point with band energies (20 atoms, 72 k-points, bands at 4 k-points): 20 s on 4 vCPUs (AMD EPYC).", "Our DFT code, r²SCAN DFPT Γ-point phonons, permittivity and Born charges with their ground state (20 atoms, 54 k-points, further k-points of its own for the field's response): 51 s on 16 vCPUs (AMD EPYC).", "pydefect, finite-size charge corrections, 33 runs: 2 to 7 s each on 4 vCPUs (AMD EPYC), summing to 95 s.", "Its runs, timed or not, include those on the perfect crystal, and the semilocal search for the defect's structures."]}}